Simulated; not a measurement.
{"material": "amorphous Zr₀.₈Sc₀.₂O₁.₉ on 4H-SiC", "family": "amorphous insulators on GaN and silicon carbide", "design": {"channel": "4H-SiC", "host": "Zr", "guest": "Sc", "share": 0.2, "nitrogen": 0}, "what": "one periodic stack of amorphous Zr₀.₈Sc₀.₂O₁.₉ and 4H-SiC(0001), with two interfaces", "formula": "Sc6Zr24C120H24O69Si120", "method": "Quenched from the melt with the learned potential PET-MAD, and partly relaxed in r²SCAN with the channel's inner planes held. The barriers use this stack's line-up, HSE06 edges for the channel, and dielectric-dependent PBE0 edges for the vibrating glass. The channel is two mirrored halves, whose backs are capped with hydrogen and face each other across a gap.", "check_against_measurements": {"summary": "Barriers for holes were compared with 18 photoemission values from three groups, mostly of simple oxides on GaN. A change of insulator within one group's values was 0.63 eV off, against 1.03 eV for predicting no change, but among the metal oxides alone it was hardly better than predicting no change. Barriers for electrons failed the same check (1.6 eV off, no better than no change), and oxynitrides, the interface's own dipole and the other properties are unchecked.", "properties": {"barrier for holes": {"bar": "missed, with an error in a change of 0.63 eV, where 0.5 was allowed and predicting no change gives 1.03", "least_change_taken_as_resolved": "0.65 eV"}}, "failed": {"barrier for electrons": "an error in a change of 1.63 eV, against a bar of 0.50 and 1.60 for predicting no change"}}, "known_limit": "Against 12 measured cases on GaN and SiC, ten of this method's conduction edges were within about 0.8 eV, as often high as low. MgO's was about 3 eV too low, and that of an oxide of Al and Ti 1.5 eV too high. So a change in the barrier for electrons between insulators was no better than predicting none.", "caveats": ["By our own rule, a cell is partly crystallised if its cations' strongest Bragg peak is over half a perfect crystal's. Glassy ones have 0.15 to 0.4 of it, and some lie between.", "The hybrid's gaps of these glasses can miss those of real films by about 2 eV either way. Silica's is 9.9 eV against a measured 8.9 (Afanas'ev and Stesmans, 2000), and MgO's barriers on GaN are 2.3 eV for holes and 0.1 for electrons, against a measured 1.2 and 2.8 (Supardan and colleagues, 2019)."], "quench_ps": 13.8, "partly_crystallised": false, "strongest_bragg_peak_of_the_cations": 0.268, "barriers_ev": {"electrons": 0.793, "holes": 1.792}, "r2scan_gap_at_one_k_point_ev": 2.848, "largest_force_left_ev_angstrom": 0.051, "structure_from_learned_potential": {"lattice_angstrom": [[9.228, 5.328, 0.0], [-9.228, 5.328, 0.0], [0.0, 0.0, 43.354]], "sites_fractional": [["Si", 0.999, 0.5084, 0.6313], ["Si", 0.1692, 0.8395, 0.6322], ["Si", 0.0025, 0.0043, 0.6317], ["Si", 0.1714, 0.3394, 0.6313], ["Si", 0.335, 0.6691, 0.6324], ["Si", 0.336, 0.1715, 0.632], ["Si", 0.5014, 0.5043, 0.6334], ["Si", 0.6707, 0.8393, 0.6335], ["Si", 0.5016, 0.0063, 0.6313], ["Si", 0.669, 0.3394, 0.6326], ["Si", 0.8344, 0.6716, 0.6331], ["Si", 0.8324, 0.1678, 0.6312], ["C", 0.1689, 0.671, 0.618], ["C", 0.3358, 0.0046, 0.617], ["C", 0.1688, 0.1714, 0.6177], ["C", 0.336, 0.5041, 0.6173], ["C", 0.5023, 0.8377, 0.6185], ["C", 0.5028, 0.3387, 0.6182], ["C", 0.6676, 0.6715, 0.6188], ["C", 0.8346, 0.0033, 0.6174], ["C", 0.6684, 0.1718, 0.6176], ["C", 0.8328, 0.5049, 0.6173], ["C", 0.0009, 0.8366, 0.6178], ["C", 0.0007, 0.3376, 0.6185], ["Si", 0.1671, 0.6675, 0.5742], ["Si", 0.3337, 0.0007, 0.5739], ["Si", 0.1671, 0.1674, 0.574], ["Si", 0.334, 0.5006, 0.574], ["Si", 0.5004, 0.8339, 0.5744], ["Si", 0.5006, 0.3344, 0.5744], ["Si", 0.6667, 0.6675, 0.5747], ["Si", 0.8332, 0.0001, 0.574], ["Si", 0.6668, 0.1676, 0.5739], ["Si", 0.8329, 0.5009, 0.574], ["Si", 0.9999, 0.8336, 0.5743], ["Si", 0.0001, 0.334, 0.5742], ["C", 0.1667, 0.5, 0.5596], ["C", 0.3333, 0.8333, 0.5596], ["C", 0.1667, 1.0, 0.5596], ["C", 0.3333, 0.3333, 0.5596], ["C", 0.5, 0.6667, 0.5596], ["C", 0.5, 0.1667, 0.5596], ["C", 0.6667, 0.5, 0.5596], ["C", 0.8333, 0.8333, 0.5596], ["C", 0.6667, 1.0, 0.5596], ["C", 0.8333, 0.3333, 0.5596], ["C", 0.0, 0.6667, 0.5596], ["C", 0.0, 0.1667, 0.5596], ["Si", 0.1667, 0.5, 0.516], ["Si", 0.3333, 0.8333, 0.516], ["Si", 0.1667, 1.0, 0.516], ["Si", 0.3333, 0.3333, 0.516], ["Si", 0.5, 0.6667, 0.516], ["Si", 0.5, 0.1667, 0.516], ["Si", 0.6667, 0.5, 0.516], ["Si", 0.8333, 0.8333, 0.516], ["Si", 0.6667, 1.0, 0.516], ["Si", 0.8333, 0.3333, 0.516], ["Si", 0.0, 0.6667, 0.516], ["Si", 0.0, 0.1667, 0.516], ["C", 0.1667, 0.6667, 0.5014], ["C", 0.3333, 0.0, 0.5014], ["C", 0.1667, 0.1667, 0.5014], ["C", 0.3333, 0.5, 0.5014], ["C", 0.5, 0.8333, 0.5014], ["C", 0.5, 0.3333, 0.5014], ["C", 0.6667, 0.6667, 0.5014], ["C", 0.8333, 0.0, 0.5014], ["C", 0.6667, 0.1667, 0.5014], ["C", 0.8333, 0.5, 0.5014], ["C", 0.0, 0.8333, 0.5014], ["C", 0.0, 0.3333, 0.5014], ["Si", 0.1667, 0.6667, 0.4579], ["Si", 0.3333, 0.0, 0.4579], ["Si", 0.1667, 0.1667, 0.4579], ["Si", 0.3333, 0.5, 0.4579], ["Si", 0.5, 0.8333, 0.4579], ["Si", 0.5, 0.3333, 0.4579], ["Si", 0.6667, 0.6667, 0.4579], ["Si", 0.8333, 0.0, 0.4579], ["Si", 0.6667, 0.1667, 0.4579], ["Si", 0.8333, 0.5, 0.4579], ["Si", 0.0, 0.8333, 0.4579], ["Si", 0.0, 0.3333, 0.4579], ["C", 1.0, 0.5, 0.4435], ["C", 0.1667, 0.8333, 0.4435], ["C", 0.0, 0.0, 0.4435], ["C", 0.1667, 0.3333, 0.4435], ["C", 0.3333, 0.6667, 0.4435], ["C", 0.3333, 0.1667, 0.4435], ["C", 0.5, 0.5, 0.4435], ["C", 0.6667, 0.8333, 0.4435], ["C", 0.5, 1.0, 0.4435], ["C", 0.6667, 0.3333, 0.4435], ["C", 0.8333, 0.6667, 0.4435], ["C", 0.8333, 0.1667, 0.4435], ["Si", 1.0, 0.5, 0.3998], ["Si", 0.1667, 0.8333, 0.3998], ["Si", 0.0, 0.0, 0.3998], ["Si", 0.1667, 0.3333, 0.3998], ["Si", 0.3333, 0.6667, 0.3998], ["Si", 0.3333, 0.1667, 0.3998], ["Si", 0.5, 0.5, 0.3998], ["Si", 0.6667, 0.8333, 0.3998], ["Si", 0.5, 1.0, 0.3998], ["Si", 0.6667, 0.3333, 0.3998], ["Si", 0.8333, 0.6667, 0.3998], ["Si", 0.8333, 0.1667, 0.3998], ["C", 0.1667, 0.6667, 0.3853], ["C", 0.3333, 0.0, 0.3853], ["C", 0.1667, 0.1667, 0.3853], ["C", 0.3333, 0.5, 0.3853], ["C", 0.5, 0.8333, 0.3853], ["C", 0.5, 0.3333, 0.3853], ["C", 0.6667, 0.6667, 0.3853], ["C", 0.8333, 0.0, 0.3853], ["C", 0.6667, 0.1667, 0.3853], ["C", 0.8333, 0.5, 0.3853], ["C", 0.0, 0.8333, 0.3853], ["C", 0.0, 0.3333, 0.3853], ["H", 0.1667, 0.6667, 0.3606], ["H", 0.3333, 0.0, 0.3606], ["H", 0.1667, 0.1667, 0.3606], ["H", 0.3333, 0.5, 0.3606], ["H", 0.5, 0.8333, 0.3606], ["H", 0.5, 0.3333, 0.3606], ["H", 0.6667, 0.6667, 0.3606], ["H", 0.8333, 0.0, 0.3606], ["H", 0.6667, 0.1667, 0.3606], ["H", 0.8333, 0.5, 0.3606], ["H", 0.0, 0.8333, 0.3606], ["H", 0.0, 0.3333, 0.3606], ["Si", 0.0016, 0.5008, 0.0005], ["Si", 0.1707, 0.8348, 0.0021], ["Si", 0.9958, 0.9953, 0.9994], ["Si", 0.1677, 0.3296, 0.0001], ["Si", 0.3269, 0.6639, 0.0018], ["Si", 0.333, 0.1614, 0.0017], ["Si", 0.4979, 0.4988, 0.0001], ["Si", 0.6631, 0.8271, 0.9984], ["Si", 0.5017, 0.9978, 0.0005], ["Si", 0.6693, 0.3332, 0.9985], ["Si", 0.8348, 0.6686, 0.9977], ["Si", 0.8337, 0.1691, 0.9998], ["C", 0.1641, 0.6655, 0.016], ["C", 0.3367, 0.9992, 0.0161], ["C", 0.1646, 0.1624, 0.0145], ["C", 0.3313, 0.4978, 0.0147], ["C", 0.499, 0.8294, 0.0142], ["C", 0.5009, 0.3328, 0.0136], ["C", 0.6666, 0.6644, 0.0137], ["C", 0.8293, 0.9977, 0.0132], ["C", 0.6674, 0.167, 0.0142], ["C", 0.8339, 0.501, 0.0134], ["C", 0.0004, 0.8327, 0.014], ["C", 0.0022, 0.3333, 0.0143], ["Si", 0.1659, 0.6663, 0.0589], ["Si", 0.3341, 0.0, 0.0588], ["Si", 0.1658, 0.1657, 0.0581], ["Si", 0.3329, 0.4994, 0.0583], ["Si", 0.5003, 0.8328, 0.058], ["Si", 0.5008, 0.3336, 0.0577], ["Si", 0.6669, 0.6664, 0.0576], ["Si", 0.8321, 0.9993, 0.0575], ["Si", 0.6669, 0.167, 0.0579], ["Si", 0.8332, 0.5005, 0.0575], ["Si", 0.9996, 0.8331, 0.0578], ["Si", 0.0005, 0.3333, 0.058], ["C", 0.1667, 0.5, 0.0725], ["C", 0.3333, 0.8333, 0.0725], ["C", 0.1667, 1.0, 0.0725], ["C", 0.3333, 0.3333, 0.0725], ["C", 0.5, 0.6667, 0.0725], ["C", 0.5, 0.1667, 0.0725], ["C", 0.6667, 0.5, 0.0725], ["C", 0.8333, 0.8333, 0.0725], ["C", 0.6667, 1.0, 0.0725], ["C", 0.8333, 0.3333, 0.0725], ["C", 0.0, 0.6667, 0.0725], ["C", 0.0, 0.1667, 0.0725], ["Si", 0.1667, 0.5, 0.1162], ["Si", 0.3333, 0.8333, 0.1162], ["Si", 0.1667, 1.0, 0.1162], ["Si", 0.3333, 0.3333, 0.1162], ["Si", 0.5, 0.6667, 0.1162], ["Si", 0.5, 0.1667, 0.1162], ["Si", 0.6667, 0.5, 0.1162], ["Si", 0.8333, 0.8333, 0.1162], ["Si", 0.6667, 1.0, 0.1162], ["Si", 0.8333, 0.3333, 0.1162], ["Si", 0.0, 0.6667, 0.1162], ["Si", 0.0, 0.1667, 0.1162], ["C", 0.1667, 0.6667, 0.1307], ["C", 0.3333, 0.0, 0.1307], ["C", 0.1667, 0.1667, 0.1307], ["C", 0.3333, 0.5, 0.1307], ["C", 0.5, 0.8333, 0.1307], ["C", 0.5, 0.3333, 0.1307], ["C", 0.6667, 0.6667, 0.1307], ["C", 0.8333, 0.0, 0.1307], ["C", 0.6667, 0.1667, 0.1307], ["C", 0.8333, 0.5, 0.1307], ["C", 0.0, 0.8333, 0.1307], ["C", 0.0, 0.3333, 0.1307], ["Si", 0.1667, 0.6667, 0.1742], ["Si", 0.3333, 0.0, 0.1742], ["Si", 0.1667, 0.1667, 0.1742], ["Si", 0.3333, 0.5, 0.1742], ["Si", 0.5, 0.8333, 0.1742], ["Si", 0.5, 0.3333, 0.1742], ["Si", 0.6667, 0.6667, 0.1742], ["Si", 0.8333, 0.0, 0.1742], ["Si", 0.6667, 0.1667, 0.1742], ["Si", 0.8333, 0.5, 0.1742], ["Si", 0.0, 0.8333, 0.1742], ["Si", 0.0, 0.3333, 0.1742], ["C", 1.0, 0.5, 0.1886], ["C", 0.1667, 0.8333, 0.1886], ["C", 0.0, 0.0, 0.1886], ["C", 0.1667, 0.3333, 0.1886], ["C", 0.3333, 0.6667, 0.1886], ["C", 0.3333, 0.1667, 0.1886], ["C", 0.5, 0.5, 0.1886], ["C", 0.6667, 0.8333, 0.1886], ["C", 0.5, 1.0, 0.1886], ["C", 0.6667, 0.3333, 0.1886], ["C", 0.8333, 0.6667, 0.1886], ["C", 0.8333, 0.1667, 0.1886], ["Si", 1.0, 0.5, 0.2323], ["Si", 0.1667, 0.8333, 0.2323], ["Si", 0.0, 0.0, 0.2323], ["Si", 0.1667, 0.3333, 0.2323], ["Si", 0.3333, 0.6667, 0.2323], ["Si", 0.3333, 0.1667, 0.2323], ["Si", 0.5, 0.5, 0.2323], ["Si", 0.6667, 0.8333, 0.2323], ["Si", 0.5, 1.0, 0.2323], ["Si", 0.6667, 0.3333, 0.2323], ["Si", 0.8333, 0.6667, 0.2323], ["Si", 0.8333, 0.1667, 0.2323], ["C", 0.1667, 0.6667, 0.2469], ["C", 0.3333, 0.0, 0.2469], ["C", 0.1667, 0.1667, 0.2469], ["C", 0.3333, 0.5, 0.2469], ["C", 0.5, 0.8333, 0.2469], ["C", 0.5, 0.3333, 0.2469], ["C", 0.6667, 0.6667, 0.2469], ["C", 0.8333, 0.0, 0.2469], ["C", 0.6667, 0.1667, 0.2469], ["C", 0.8333, 0.5, 0.2469], ["C", 0.0, 0.8333, 0.2469], ["C", 0.0, 0.3333, 0.2469], ["H", 0.1667, 0.6667, 0.2715], ["H", 0.3333, 0.0, 0.2715], ["H", 0.1667, 0.1667, 0.2715], ["H", 0.3333, 0.5, 0.2715], ["H", 0.5, 0.8333, 0.2715], ["H", 0.5, 0.3333, 0.2715], ["H", 0.6667, 0.6667, 0.2715], ["H", 0.8333, 0.0, 0.2715], ["H", 0.6667, 0.1667, 0.2715], ["H", 0.8333, 0.5, 0.2715], ["H", 0.0, 0.8333, 0.2715], ["H", 0.0, 0.3333, 0.2715], ["Zr", 0.4441, 0.2978, 0.7624], ["O", 0.6799, 0.8568, 0.6717], ["Zr", 0.1604, 0.6969, 0.9312], ["O", 0.5055, 0.0284, 0.8918], ["O", 0.9783, 0.196, 0.7239], ["Zr", 0.99, 0.1539, 0.9337], ["O", 0.7141, 0.579, 0.8387], ["O", 0.3329, 0.1522, 0.964], ["O", 0.1651, 0.1654, 0.9087], ["Zr", 0.3507, 0.4916, 0.7033], ["O", 0.6774, 0.3401, 0.6708], ["O", 0.3844, 0.4822, 0.9063], ["O", 0.4544, 0.3361, 0.8599], ["O", 0.1774, 0.8527, 0.6692], ["O", 0.9166, 0.6979, 0.7904], ["O", 0.1935, 0.8424, 0.9648], ["Zr", 0.114, 0.9996, 0.8746], ["Zr", 0.6432, 0.1796, 0.7028], ["Zr", 0.8627, 0.591, 0.8719], ["O", 0.68, 0.9568, 0.8501], ["O", 0.2495, 0.9921, 0.8449], ["O", 0.1463, 0.4804, 0.7243], ["O", 0.3559, 0.8804, 0.7198], ["Zr", 0.5492, 0.2208, 0.8704], ["Zr", 0.6923, 0.5887, 0.7879], ["O", 0.85, 0.1929, 0.9618], ["O", 0.646, 0.3702, 0.7849], ["O", 0.9774, 0.5675, 0.9089], ["Zr", 0.8602, 0.1149, 0.8635], ["O", 0.9414, 0.8026, 0.886], ["O", 0.3213, 0.1214, 0.783], ["Zr", 0.5398, 0.5418, 0.8686], ["Sc", 0.043, 0.3427, 0.7637], ["O", 0.831, 0.1665, 0.6701], ["Sc", 0.0174, 0.835, 0.7532], ["O", 0.831, 0.665, 0.6707], ["Sc", 0.4844, 0.8343, 0.8659], ["O", 0.1949, 0.8124, 0.777], ["O", 0.9279, 0.4219, 0.783], ["Sc", 0.2322, 0.6935, 0.7404], ["O", 0.0092, 0.5072, 0.9622], ["Zr", 0.3438, 0.3112, 0.9325], ["O", 0.8288, 0.3493, 0.7192], ["Zr", 0.7962, 0.7857, 0.9233], ["Zr", 0.0012, 0.3515, 0.6928], ["O", 0.0187, 0.0836, 0.8493], ["O", 0.5028, 0.9944, 0.9631], ["O", 0.1752, 0.3558, 0.6698], ["Zr", 0.7128, 0.9581, 0.768], ["O", 0.7148, 0.5653, 0.7395], ["O", 0.9236, 0.2613, 0.9041], ["Zr", 0.4573, 0.6627, 0.9326], ["O", 0.3283, 0.3498, 0.7335], ["O", 0.6497, 0.8039, 0.96], ["Sc", 0.4952, 0.8351, 0.6969], ["Zr", 0.2829, 0.0107, 0.7005], ["O", 0.838, 0.6859, 0.9603], ["O", 0.5417, 0.1505, 0.8277], ["O", 0.8267, 0.2618, 0.8403], ["O", 0.9877, 0.51, 0.6693], ["O", 0.8684, 0.9917, 0.9052], ["O", 0.6367, 0.7645, 0.7892], ["Zr", 0.8328, 0.5478, 0.7065], ["O", 0.5107, 0.0178, 0.6699], ["O", 0.3795, 0.8108, 0.8233], ["O", 0.3453, 0.6669, 0.6702], ["O", 0.4678, 0.4799, 0.7886], ["O", 0.4444, 0.6317, 0.8461], ["O", 0.3076, 0.6586, 0.964], ["O", 0.0262, 0.6195, 0.8449], ["O", 0.8492, 0.8942, 0.7423], ["O", 0.2022, 0.8923, 0.909], ["O", 0.9765, 0.9905, 0.9616], ["O", 0.3353, 0.7275, 0.9072], ["O", 0.6858, 0.3355, 0.9608], ["Zr", 0.7315, 0.2382, 0.8003], ["O", 0.4896, 0.1881, 0.7252], ["Zr", 0.3882, 0.0249, 0.9305], ["O", 0.2092, 0.5601, 0.7827], ["O", 0.9973, 0.0078, 0.6691], ["O", 0.6992, 0.589, 0.9024], ["Sc", 0.4185, 0.6441, 0.8018], ["Zr", 0.0572, 0.6224, 0.8013], ["O", 0.1368, 0.0011, 0.7275], ["O", 0.1717, 0.3128, 0.9616], ["O", 0.0229, 0.6762, 0.7282], ["Zr", 0.8427, 0.3684, 0.9298], ["O", 0.7377, 0.3697, 0.8892], ["O", 0.4487, 0.2213, 0.9125], ["O", 0.4771, 0.4963, 0.9621], ["O", 0.4279, 0.6774, 0.7291], ["O", 0.868, 0.1511, 0.7831], ["Zr", 0.3609, 0.982, 0.8077], ["O", 0.5803, 0.0335, 0.7806], ["Zr", 0.8685, 0.9993, 0.7028], ["O", 0.6767, 0.0053, 0.7217], ["O", 0.4913, 0.5035, 0.671], ["O", 0.6016, 0.7599, 0.8991], ["O", 0.335, 0.1683, 0.6691]]}, "structure_after_r2scan": {"lattice_angstrom": [[9.228, 5.328, 0.0], [-9.228, 5.328, 0.0], [0.0, 0.0, 43.354]], "sites_fractional": [["Si", 0.998, 0.5057, 0.6315], ["Si", 0.168, 0.837, 0.632], ["Si", 0.0009, 0.002, 0.6315], ["Si", 0.1703, 0.3368, 0.6311], ["Si", 0.3336, 0.6664, 0.6323], ["Si", 0.3343, 0.1686, 0.632], ["Si", 0.5001, 0.5018, 0.6332], ["Si", 0.6694, 0.8366, 0.6334], ["Si", 0.4999, 0.0033, 0.6314], ["Si", 0.6676, 0.3366, 0.6327], ["Si", 0.8334, 0.6689, 0.6331], ["Si", 0.8309, 0.1647, 0.6312], ["C", 0.1676, 0.6686, 0.6181], ["C", 0.3347, 0.0024, 0.617], ["C", 0.1676, 0.1692, 0.6176], ["C", 0.3349, 0.5019, 0.6172], ["C", 0.5011, 0.8354, 0.6186], ["C", 0.5015, 0.3361, 0.6183], ["C", 0.6668, 0.6691, 0.6188], ["C", 0.8333, 0.001, 0.6173], ["C", 0.6671, 0.1694, 0.6178], ["C", 0.8319, 0.5024, 0.6175], ["C", 0.9998, 0.8346, 0.6178], ["C", 0.9996, 0.3353, 0.6186], ["Si", 0.1669, 0.667, 0.5743], ["Si", 0.3336, 0.0003, 0.5739], ["Si", 0.1669, 0.167, 0.5741], ["Si", 0.3338, 0.5002, 0.574], ["Si", 0.5002, 0.8335, 0.5745], ["Si", 0.5005, 0.334, 0.5745], ["Si", 0.6666, 0.6671, 0.5747], ["Si", 0.8329, 0.9996, 0.5739], ["Si", 0.6665, 0.1672, 0.574], ["Si", 0.8327, 0.5005, 0.5741], ["Si", 0.9996, 0.8332, 0.5743], ["Si", 0.9998, 0.3335, 0.5742], ["C", 0.1667, 0.5, 0.5596], ["C", 0.3333, 0.8333, 0.5596], ["C", 0.1667, 1.0, 0.5596], ["C", 0.3333, 0.3333, 0.5596], ["C", 0.5, 0.6667, 0.5596], ["C", 0.5, 0.1667, 0.5596], ["C", 0.6667, 0.5, 0.5596], ["C", 0.8333, 0.8333, 0.5596], ["C", 0.6667, 1.0, 0.5596], ["C", 0.8333, 0.3333, 0.5596], ["C", 0.0, 0.6667, 0.5596], ["C", 0.0, 0.1667, 0.5596], ["Si", 0.1667, 0.5, 0.516], ["Si", 0.3333, 0.8333, 0.516], ["Si", 0.1667, 1.0, 0.516], ["Si", 0.3333, 0.3333, 0.516], ["Si", 0.5, 0.6667, 0.516], ["Si", 0.5, 0.1667, 0.516], ["Si", 0.6667, 0.5, 0.516], ["Si", 0.8333, 0.8333, 0.516], ["Si", 0.6667, 1.0, 0.516], ["Si", 0.8333, 0.3333, 0.516], ["Si", 0.0, 0.6667, 0.516], ["Si", 0.0, 0.1667, 0.516], ["C", 0.1667, 0.6667, 0.5014], ["C", 0.3333, 0.0, 0.5014], ["C", 0.1667, 0.1667, 0.5014], ["C", 0.3333, 0.5, 0.5014], ["C", 0.5, 0.8333, 0.5014], ["C", 0.5, 0.3333, 0.5014], ["C", 0.6667, 0.6667, 0.5014], ["C", 0.8333, 0.0, 0.5014], ["C", 0.6667, 0.1667, 0.5014], ["C", 0.8333, 0.5, 0.5014], ["C", 0.0, 0.8333, 0.5014], ["C", 0.0, 0.3333, 0.5014], ["Si", 0.1667, 0.6667, 0.4579], ["Si", 0.3333, 0.0, 0.4579], ["Si", 0.1667, 0.1667, 0.4579], ["Si", 0.3333, 0.5, 0.4579], ["Si", 0.5, 0.8333, 0.4579], ["Si", 0.5, 0.3333, 0.4579], ["Si", 0.6667, 0.6667, 0.4579], ["Si", 0.8333, 0.0, 0.4579], ["Si", 0.6667, 0.1667, 0.4579], ["Si", 0.8333, 0.5, 0.4579], ["Si", 0.0, 0.8333, 0.4579], ["Si", 0.0, 0.3333, 0.4579], ["C", 1.0, 0.5, 0.4435], ["C", 0.1667, 0.8333, 0.4435], ["C", 0.0, 0.0, 0.4435], ["C", 0.1667, 0.3333, 0.4435], ["C", 0.3333, 0.6667, 0.4435], ["C", 0.3333, 0.1667, 0.4435], ["C", 0.5, 0.5, 0.4435], ["C", 0.6667, 0.8333, 0.4435], ["C", 0.5, 1.0, 0.4435], ["C", 0.6667, 0.3333, 0.4435], ["C", 0.8333, 0.6667, 0.4435], ["C", 0.8333, 0.1667, 0.4435], ["Si", 1.0, 0.5, 0.3998], ["Si", 0.1667, 0.8333, 0.3998], ["Si", 0.0, 0.0, 0.3998], ["Si", 0.1667, 0.3333, 0.3998], ["Si", 0.3333, 0.6667, 0.3998], ["Si", 0.3333, 0.1667, 0.3998], ["Si", 0.5, 0.5, 0.3998], ["Si", 0.6667, 0.8333, 0.3998], ["Si", 0.5, 1.0, 0.3998], ["Si", 0.6667, 0.3333, 0.3998], ["Si", 0.8333, 0.6667, 0.3998], ["Si", 0.8333, 0.1667, 0.3998], ["C", 0.1667, 0.6667, 0.3853], ["C", 0.3333, 0.0, 0.3853], ["C", 0.1667, 0.1667, 0.3853], ["C", 0.3333, 0.5, 0.3853], ["C", 0.5, 0.8333, 0.3853], ["C", 0.5, 0.3333, 0.3853], ["C", 0.6667, 0.6667, 0.3853], ["C", 0.8333, 0.0, 0.3853], ["C", 0.6667, 0.1667, 0.3853], ["C", 0.8333, 0.5, 0.3853], ["C", 0.0, 0.8333, 0.3853], ["C", 0.0, 0.3333, 0.3853], ["H", 0.1667, 0.6667, 0.3606], ["H", 0.3333, 0.0, 0.3606], ["H", 0.1667, 0.1667, 0.3606], ["H", 0.3333, 0.5, 0.3606], ["H", 0.5, 0.8333, 0.3606], ["H", 0.5, 0.3333, 0.3606], ["H", 0.6667, 0.6667, 0.3606], ["H", 0.8333, 0.0, 0.3606], ["H", 0.6667, 0.1667, 0.3606], ["H", 0.8333, 0.5, 0.3606], ["H", 0.0, 0.8333, 0.3606], ["H", 0.0, 0.3333, 0.3606], ["Si", 0.0011, 0.4998, 0.0006], ["Si", 0.1701, 0.834, 0.0016], ["Si", 0.995, 0.9941, 0.9994], ["Si", 0.1672, 0.3284, 0.9997], ["Si", 0.3267, 0.663, 0.0017], ["Si", 0.3328, 0.1599, 0.0015], ["Si", 0.497, 0.4968, 0.9999], ["Si", 0.6614, 0.8251, 0.9984], ["Si", 0.5014, 0.9969, 0.0004], ["Si", 0.6689, 0.332, 0.9987], ["Si", 0.8338, 0.6671, 0.9978], ["Si", 0.8333, 0.168, 0.9999], ["C", 0.1639, 0.665, 0.0158], ["C", 0.3361, 0.998, 0.0159], ["C", 0.1645, 0.1614, 0.0142], ["C", 0.3309, 0.4969, 0.0145], ["C", 0.4983, 0.8286, 0.0141], ["C", 0.5003, 0.3314, 0.0135], ["C", 0.6656, 0.6629, 0.0137], ["C", 0.8284, 0.9964, 0.0131], ["C", 0.667, 0.1657, 0.0143], ["C", 0.8335, 0.5001, 0.0135], ["C", 0.0001, 0.8317, 0.0139], ["C", 0.0021, 0.3325, 0.0142], ["Si", 0.1658, 0.6662, 0.0587], ["Si", 0.3339, 0.9997, 0.0587], ["Si", 0.1658, 0.1654, 0.0579], ["Si", 0.3326, 0.4992, 0.0581], ["Si", 0.5001, 0.8325, 0.0579], ["Si", 0.5007, 0.3334, 0.0577], ["Si", 0.6665, 0.6659, 0.0575], ["Si", 0.8317, 0.999, 0.0574], ["Si", 0.6668, 0.1666, 0.0578], ["Si", 0.8332, 0.5004, 0.0575], ["Si", 0.9998, 0.8329, 0.0577], ["Si", 0.0006, 0.3333, 0.0579], ["C", 0.1667, 0.5, 0.0725], ["C", 0.3333, 0.8333, 0.0725], ["C", 0.1667, 1.0, 0.0725], ["C", 0.3333, 0.3333, 0.0725], ["C", 0.5, 0.6667, 0.0725], ["C", 0.5, 0.1667, 0.0725], ["C", 0.6667, 0.5, 0.0725], ["C", 0.8333, 0.8333, 0.0725], ["C", 0.6667, 1.0, 0.0725], ["C", 0.8333, 0.3333, 0.0725], ["C", 0.0, 0.6667, 0.0725], ["C", 0.0, 0.1667, 0.0725], ["Si", 0.1667, 0.5, 0.1162], ["Si", 0.3333, 0.8333, 0.1162], ["Si", 0.1667, 1.0, 0.1162], ["Si", 0.3333, 0.3333, 0.1162], ["Si", 0.5, 0.6667, 0.1162], ["Si", 0.5, 0.1667, 0.1162], ["Si", 0.6667, 0.5, 0.1162], ["Si", 0.8333, 0.8333, 0.1162], ["Si", 0.6667, 1.0, 0.1162], ["Si", 0.8333, 0.3333, 0.1162], ["Si", 0.0, 0.6667, 0.1162], ["Si", 0.0, 0.1667, 0.1162], ["C", 0.1667, 0.6667, 0.1307], ["C", 0.3333, 0.0, 0.1307], ["C", 0.1667, 0.1667, 0.1307], ["C", 0.3333, 0.5, 0.1307], ["C", 0.5, 0.8333, 0.1307], ["C", 0.5, 0.3333, 0.1307], ["C", 0.6667, 0.6667, 0.1307], ["C", 0.8333, 0.0, 0.1307], ["C", 0.6667, 0.1667, 0.1307], ["C", 0.8333, 0.5, 0.1307], ["C", 0.0, 0.8333, 0.1307], ["C", 0.0, 0.3333, 0.1307], ["Si", 0.1667, 0.6667, 0.1742], ["Si", 0.3333, 0.0, 0.1742], ["Si", 0.1667, 0.1667, 0.1742], ["Si", 0.3333, 0.5, 0.1742], ["Si", 0.5, 0.8333, 0.1742], ["Si", 0.5, 0.3333, 0.1742], ["Si", 0.6667, 0.6667, 0.1742], ["Si", 0.8333, 0.0, 0.1742], ["Si", 0.6667, 0.1667, 0.1742], ["Si", 0.8333, 0.5, 0.1742], ["Si", 0.0, 0.8333, 0.1742], ["Si", 0.0, 0.3333, 0.1742], ["C", 1.0, 0.5, 0.1886], ["C", 0.1667, 0.8333, 0.1886], ["C", 0.0, 0.0, 0.1886], ["C", 0.1667, 0.3333, 0.1886], ["C", 0.3333, 0.6667, 0.1886], ["C", 0.3333, 0.1667, 0.1886], ["C", 0.5, 0.5, 0.1886], ["C", 0.6667, 0.8333, 0.1886], ["C", 0.5, 1.0, 0.1886], ["C", 0.6667, 0.3333, 0.1886], ["C", 0.8333, 0.6667, 0.1886], ["C", 0.8333, 0.1667, 0.1886], ["Si", 1.0, 0.5, 0.2323], ["Si", 0.1667, 0.8333, 0.2323], ["Si", 0.0, 0.0, 0.2323], ["Si", 0.1667, 0.3333, 0.2323], ["Si", 0.3333, 0.6667, 0.2323], ["Si", 0.3333, 0.1667, 0.2323], ["Si", 0.5, 0.5, 0.2323], ["Si", 0.6667, 0.8333, 0.2323], ["Si", 0.5, 1.0, 0.2323], ["Si", 0.6667, 0.3333, 0.2323], ["Si", 0.8333, 0.6667, 0.2323], ["Si", 0.8333, 0.1667, 0.2323], ["C", 0.1667, 0.6667, 0.2469], ["C", 0.3333, 0.0, 0.2469], ["C", 0.1667, 0.1667, 0.2469], ["C", 0.3333, 0.5, 0.2469], ["C", 0.5, 0.8333, 0.2469], ["C", 0.5, 0.3333, 0.2469], ["C", 0.6667, 0.6667, 0.2469], ["C", 0.8333, 0.0, 0.2469], ["C", 0.6667, 0.1667, 0.2469], ["C", 0.8333, 0.5, 0.2469], ["C", 0.0, 0.8333, 0.2469], ["C", 0.0, 0.3333, 0.2469], ["H", 0.1667, 0.6667, 0.2715], ["H", 0.3333, 0.0, 0.2715], ["H", 0.1667, 0.1667, 0.2715], ["H", 0.3333, 0.5, 0.2715], ["H", 0.5, 0.8333, 0.2715], ["H", 0.5, 0.3333, 0.2715], ["H", 0.6667, 0.6667, 0.2715], ["H", 0.8333, 0.0, 0.2715], ["H", 0.6667, 0.1667, 0.2715], ["H", 0.8333, 0.5, 0.2715], ["H", 0.0, 0.8333, 0.2715], ["H", 0.0, 0.3333, 0.2715], ["Zr", 0.4332, 0.2825, 0.7621], ["O", 0.677, 0.8519, 0.6717], ["Zr", 0.1593, 0.6939, 0.9311], ["O", 0.5086, 0.0206, 0.8911], ["O", 0.9713, 0.1866, 0.7242], ["Zr", 0.9891, 0.1513, 0.9338], ["O", 0.7112, 0.5726, 0.8385], ["O", 0.3351, 0.1498, 0.9637], ["O", 0.1633, 0.1584, 0.909], ["Zr", 0.3477, 0.4846, 0.7028], ["O", 0.6761, 0.3358, 0.6711], ["O", 0.3812, 0.4736, 0.9058], ["O", 0.461, 0.3265, 0.8597], ["O", 0.1759, 0.8481, 0.669], ["O", 0.9067, 0.6837, 0.7899], ["O", 0.1929, 0.8416, 0.9642], ["Zr", 0.1093, 0.9922, 0.8745], ["Zr", 0.6409, 0.1713, 0.7029], ["Zr", 0.8594, 0.5857, 0.8725], ["O", 0.6714, 0.937, 0.8489], ["O", 0.2203, 0.9643, 0.8421], ["O", 0.1416, 0.4688, 0.7242], ["O", 0.3471, 0.8704, 0.7194], ["Zr", 0.5619, 0.2127, 0.8694], ["Zr", 0.6829, 0.5767, 0.788], ["O", 0.85, 0.1908, 0.9619], ["O", 0.6348, 0.3566, 0.7845], ["O", 0.977, 0.5668, 0.9092], ["Zr", 0.8435, 0.0978, 0.8649], ["O", 0.9374, 0.7987, 0.8865], ["O", 0.3041, 0.1011, 0.7805], ["Zr", 0.5351, 0.5297, 0.8684], ["Sc", 0.0277, 0.3294, 0.7636], ["O", 0.8274, 0.1603, 0.6701], ["Sc", 0.009, 0.8218, 0.753], ["O", 0.8295, 0.6613, 0.6708], ["Sc", 0.4743, 0.8175, 0.8651], ["O", 0.1831, 0.7963, 0.776], ["O", 0.9126, 0.4041, 0.7848], ["Sc", 0.2213, 0.6829, 0.7396], ["O", 0.0092, 0.5069, 0.9623], ["Zr", 0.3457, 0.3042, 0.932], ["O", 0.826, 0.3411, 0.7194], ["Zr", 0.7913, 0.7801, 0.9237], ["Zr", 0.9978, 0.3434, 0.6924], ["O", 0.0083, 0.0777, 0.8509], ["O", 0.5033, 0.9928, 0.9629], ["O", 0.1727, 0.3504, 0.6697], ["Zr", 0.7039, 0.9441, 0.7682], ["O", 0.7107, 0.5574, 0.7394], ["O", 0.9198, 0.2558, 0.9042], ["Zr", 0.4535, 0.6549, 0.9325], ["O", 0.3273, 0.3387, 0.7319], ["O", 0.6448, 0.7988, 0.96], ["Sc", 0.4899, 0.8276, 0.697], ["Zr", 0.2772, 0.0047, 0.7003], ["O", 0.836, 0.6829, 0.9603], ["O", 0.5172, 0.1352, 0.8263], ["O", 0.7784, 0.2356, 0.8439], ["O", 0.9859, 0.5036, 0.6695], ["O", 0.858, 0.986, 0.906], ["O", 0.6242, 0.7478, 0.7886], ["Zr", 0.8243, 0.5367, 0.7057], ["O", 0.5072, 0.0124, 0.6701], ["O", 0.3682, 0.795, 0.8225], ["O", 0.3423, 0.6615, 0.6701], ["O", 0.4563, 0.4638, 0.7885], ["O", 0.4358, 0.6162, 0.8457], ["O", 0.3073, 0.6569, 0.9638], ["O", 0.0144, 0.5989, 0.8448], ["O", 0.8403, 0.8838, 0.7429], ["O", 0.2048, 0.89, 0.9078], ["O", 0.9746, 0.9885, 0.9616], ["O", 0.3313, 0.7187, 0.9066], ["O", 0.6849, 0.3334, 0.9611], ["Zr", 0.7112, 0.2194, 0.8003], ["O", 0.4856, 0.178, 0.725], ["Zr", 0.3898, 0.0209, 0.93], ["O", 0.1941, 0.5419, 0.7825], ["O", 0.9947, 0.0052, 0.6689], ["O", 0.696, 0.5845, 0.9024], ["Sc", 0.4056, 0.6255, 0.8014], ["Zr", 0.0451, 0.6067, 0.8013], ["O", 0.1182, 0.9831, 0.7251], ["O", 0.171, 0.3105, 0.9611], ["O", 0.0142, 0.6626, 0.7279], ["Zr", 0.8429, 0.3664, 0.9306], ["O", 0.7391, 0.3703, 0.8908], ["O", 0.4513, 0.2145, 0.9114], ["O", 0.4751, 0.4906, 0.9618], ["O", 0.4215, 0.6692, 0.7291], ["O", 0.8563, 0.1381, 0.7845], ["Zr", 0.3434, 0.9636, 0.8069], ["O", 0.5688, 0.0191, 0.78], ["Zr", 0.8653, 0.9894, 0.703], ["O", 0.672, 0.9968, 0.7218], ["O", 0.4898, 0.5003, 0.6708], ["O", 0.5965, 0.7514, 0.8991], ["O", 0.3321, 0.1629, 0.6692]]}, "definitions": "The barrier for holes is the channel's valence edge less the insulator's, and that for electrons is the insulator's conduction edge less the channel's. By our own rule, the glass's valence edge passes over one filled level for every 20 anions, which in oxides usually puts it 0.2 to 0.7 eV under the highest, and with nitrogen can put it further. Its conduction edge passes over up to as many empty levels that are spread over fewer than ten atoms.", "run_times": ["r²SCAN and HSE06 on the channel's crystal (8 atoms): 8 s on 16 vCPUs (Intel Xeon).", "melt, quench and vibrations of the glass with PET-MAD, 6 runs (87 atoms): 1,671 to 1,768 s each on 4 vCPUs (AMD EPYC).", "r²SCAN relaxation of the glass in the DFT code, 6 runs (87 atoms): 64 to 250 s each on 16 vCPUs (AMD EPYC, Intel Xeon).", "levels of the glass in the DFT code, once with HSE06 and twice with dielectric-dependent PBE0, 6 runs (87 atoms): 143 to 413 s each on 16 vCPUs (AMD EPYC).", "melt and quench of the insulator on the channel with PET-MAD, 10 runs (267 atoms): 776 to 1,141 s each on 16 vCPUs (AMD EPYC, Intel Xeon).", "r²SCAN relaxation of the stack in the DFT code, 10 runs (363 atoms): 185 to 467 s each on 16 vCPUs (AMD EPYC, Intel Xeon)."]}